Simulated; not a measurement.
{"formula": "Mg2Rh2Ga", "space_group": "P4/mbm", "property": "electric field gradients and quadrupole couplings", "method": {"name": "r²SCAN", "program": "dft", "known_error": "In our tests on 74 crystals, 83 quadrupole couplings of various elements lay typically 10% from the measured ones, and within 25% four times in five, though small ones can be far off."}, "notes": ["The gradients are for atoms at rest. Vzz is the tensor's principal value of largest size. A coupling is the size of eQVzz/h, for the isotope's tabulated quadrupole moment Q (Stone, IAEA, INDC(NDS)-0833, 2021)."], "caution": "Some of these results are doubtful; see the notes after them.", "values": {"sites": {"Mg": {"Vzz_1e21_V_per_m2": 2.09, "asymmetry": 0.76, "isotope": "25Mg", "quadrupole_coupling_size_MHz": 10.1, "highest_NQR_line_MHz": 2.76}, "Rh": {"Vzz_1e21_V_per_m2": 3.44, "asymmetry": 0.46}, "Ga": {"Vzz_1e21_V_per_m2": 16.3, "asymmetry": 0.0, "Vzz_axis": "along c", "isotope": "69Ga", "quadrupole_coupling_size_MHz": 67.3, "highest_NQR_line_MHz": 33.6}}}, "structure": {"cell": {"a": 6.325, "c": 4.092}, "sites": [["Mg", "4g", 0.1631, 0.6631, 0], ["Rh", "4h", 0.3556, 0.8556, 0.5], ["Ga", "2b", 0, 0, 0.5]], "relaxed_in": "r²SCAN", "starting_structure": "a calculated one from the Open Quantum Materials Database"}, "ground_state": {"method": "r²SCAN", "program": "dft", "energy_above_hull_meV_per_atom": 5, "magnetic_order": "none"}, "notes_on_the_results": {"notes": ["By Löwdin's projections, Ga's p orbital along the axis of Vzz holds 0.74 electrons, and the two across it 0.93 each on average. These counts move charge from anions to cations, so they compare only between sites with like neighbours, and to about 0.03 electron. In our tests an imbalance of under 0.2 electron followed the gradient poorly.", "At Mg and Rh, a coarser mesh of k-points may change the gradient by up to a quarter, or by 0.04 × 10²¹ V/m² where it is small."]}, "run_times": {"this_property": ["r²SCAN single point with electric field gradients (10 atoms, 2,268 k-points): 13 s on 16 vCPUs (AMD EPYC).", "r²SCAN single point with electric field gradients (10 atoms, 1,078 k-points): 22 s on 4 vCPUs (AMD EPYC).", "r²SCAN single point (10 atoms, 512 k-points): 22 s on 4 vCPUs (AMD EPYC).", "Together these used 6.4 vCPU-minutes."]}}